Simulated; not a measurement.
{"step": "Ru(cyclo[CCHCHCHCHCH])* → Ru* + cyclo[CCHCHCHCHCH]*", "face": "Ru(10-15)", "about": "Part of a network of reactions for the thermal atomic layer deposition of Ru on itself. The slab was cut from the crystal at rev-vdW-DF2's lattice (a = 2.711, c = 4.276 Å), and is 7.2 Å thick, with its lowest 50% of atoms held. It has narrow (0001) terraces, between steps of both close-packed sorts. In rev-vdW-DF2's tests of this slab with Cl, CO and an adatom, a finer k-mesh than the energies' moved an energy of adsorption by up to 0.01 eV (0.6%), a wider cell (where the site was the same) by 0.01 eV (0.6%), and more held layers by 0.13 eV (7.0%), where the percentages are of those energies' mean size.", "method": "Plane-wave PAW DFT in our DFT code. rev-vdW-DF2 made the structures and vibrations, from starts that learned potentials proposed, and r²SCAN+rVV10, optB88-vdW and RPBE are single points on those structures. optB88-vdW is close kin to rev-vdW-DF2, so their agreement shows little, and RPBE has no dispersion, so it binds large fragments too weakly. A star marks what is adsorbed. Each fragment is alone in its cell on a clean face, where a film that grows is crowded and rough. Energies are electronic, with no zero-point energy unless they say so. The slab is Ru80, with its lowest 40 atoms held, in a cell of 1.35 nm² by 25 Å, with a dipole correction. Its k-mesh is 2×2 shifted for structures and 3×3 for energies, which are extrapolated from a Gaussian smearing of 0.2 eV. Each energy had a search for lower electronic states. rev-vdW-DF2's also tested for a magnet, and the other methods have spin only where it found one. Wavenumbers are with the slab held still, so by the reduced mass the stretch of a bond to one of its atoms is too low, by up to about half where that atom is much the lighter. Reactants and products are each at their lowest found, and apart, from runs that aren't among those timed here. Atoms count as bonded within 1.22 times the sum of their covalent radii plus 0.1 Å, and hollows of different stacking aren't told apart.", "search": "The learned potential PET-MAD began 32 scans, and refined the lowest, which it also tried at 24 other places. Another learned potential climbed from 32 copies of the lowest tops. DFT tried 4 of the lowest paths, and a lower one may exist. Moves between sites and conformers are taken to be faster than the step. One calculator jumped between all these structures, which is the likely cause of any warning on its trajectory's energy.", "known_errors": ["Against 15 barriers of small molecules on Ru, Rh, Ir and NiAl, derived from measurements (three are those of functionals that match molecular beams, one of them RPBE), the mean absolute error was 0.41 eV (46% of the mean size) in rev-vdW-DF2, 0.50 (55%) in r²SCAN+rVV10, 0.35 (39%) in optB88-vdW and 0.16 (18%) in RPBE. On average rev-vdW-DF2 put the 7 from the gas 0.56 eV (77%) too low, the 5 splittings on the surface 0.29 eV (31%) too low and the 3 recombinations 0.28 eV (22%) too high. In rev-vdW-DF2, 29 differences between them of over 0.2 eV (0.87 on average) were 58% off, and 86% had the right sign. So rev-vdW-DF2 missed our pass mark (0.2 eV and 25%, with differences under 50% off and 85% right in sign). RPBE met it. Trends between faces are barely tested. No measured case had a halogen, a precursor or a large ligand, or was on Mo or a silicide.", "In all 26 whole reactions that were checked against tabulated enthalpies (of metal halides, carbonyls and RuO₄), all four methods put the way from the gaseous precursor to the film too far uphill, by a mean 1.6 to 1.9 eV a molecule (47% to 57% of the mean size). Their spread doesn't show this error, and how it's shared among the steps is unknown.", "A random 162 steps were searched again on PET-MAD alone, about three times as hard and from another seed. In rev-vdW-DF2 its top was over 0.1 eV lower (about 14% of a typical barrier) in 24, and that much higher in 11. Only 10 of the lower ones were converged saddles that lead to the products, and those were at most 0.5 eV lower.", "As a test of the program alone, VASP made r²SCAN+rVV10 single points on the same structures for 1099 steps of smaller fragments without spin. Its barriers differed from our DFT code's by a mean 0.004 eV (0.6% of their mean size), and by at most 0.03."], "outcome": "On the lowest proposed path DFT found no saddle, and its products relaxed straight back to the reactants. The path may rise further, so the barrier is a lower bound for it. The top is no stationary point: DFT relaxed it with its reacting coordinates held where PET-MAD's path was highest, and with springs on any other bond within the adsorbate that was about to part.", "top_above_the_reactants_eV": {"r²SCAN+rVV10": 0.36, "RPBE": 0.33}, "reaction_energy_eV": {"rev-vdW-DF2": -0.08, "r²SCAN+rVV10": -0.12, "optB88-vdW": -0.04, "RPBE": 0.08, "range": "0.20 eV, of values near zero (0.08 eV without RPBE)", "signs": "differ, but only by RPBE's"}, "rates": {"about": "By transition-state theory, at kT/h over the highest in free energy of the top and the two sides, with no tunnelling, diffusion or count of equivalent paths. Where two fragments meet, a constant is per site, and is to be multiplied by both coverages. The adsorbate's atoms vibrate harmonically on a rigid slab, with imaginary modes and those under 50 cm⁻¹ raised to that, which understates the entropy of what is loosely bound.", "°C": [200, 300, 400], "forward": {"rev-vdW-DF2_zero_point_change_to_the_top_eV": -0.02, "rev-vdW-DF2_prefactor_over_the_top_at_300_°C_per_s": "2.6e+12", "log10_rate_constant_per_s": {"rev-vdW-DF2": [9.4, 9.9, 10.3], "r²SCAN+rVV10": [8.8, 9.4, 9.9], "optB88-vdW": [9.4, 9.9, 10.3], "RPBE": [9.1, 9.7, 10.1], "range": [0.6, 0.5, 0.4], "range_without_RPBE": [0.6, 0.5, 0.4]}}, "backward": {"rev-vdW-DF2_zero_point_change_to_the_top_eV": 0.0, "rev-vdW-DF2_prefactor_over_the_top_at_300_°C_per_s": "5.1e+12", "log10_rate_constant_per_s": {"rev-vdW-DF2": [8.6, 9.3, 9.8], "r²SCAN+rVV10": [7.5, 8.4, 9.1], "optB88-vdW": [9.0, 9.7, 10.2], "RPBE": [10.0, 10.5, 10.8], "range": [2.5, 2.1, 1.7], "range_without_RPBE": [1.5, 1.3, 1.1]}}}, "in_rev-vdW-DF2": {"apart": {"Ru(cyclo[CCHCHCHCHCH])*": "Ru to 5 Ru; C to 1 Ru (×3); C to 2 Ru", "Ru*": "Ru to 5 Ru", "cyclo[CCHCHCHCHCH]*": "C to 3 Ru; C to 1 Ru (×4); C to 2 Ru"}, "along_the_path": {"before": {"eV_against_the_top_on_the_structures_mesh": -0.22, "parting_Ru1–C2_Å": 2.04, "bonded": "Ru to 5 Ru; C to 1 Ru (×6)"}, "top": {"eV_against_the_top_on_the_structures_mesh": 0.0, "parting_Ru1–C2_Å": 2.44, "bonded": "Ru to 5 Ru; C to 2 Ru; C to 1 Ru (×5)"}}, "at_the_top": {"bonds_to_the_slab_Å": {"Ru1–Ru(s)": [2.49, 2.51, 2.52, 2.64, 2.64], "C2–Ru(s)": [2.36, 2.42], "C3–Ru(s)": [2.17], "C5–Ru(s)": [2.46], "C7–Ru(s)": [2.27], "C9–Ru(s)": [2.22], "C11–Ru(s)": [2.24]}, "own_bonds_Å": {"Ru1–C2": 2.44, "C2–C3": 1.46, "C3–C5": 1.46, "C5–C7": 1.42, "C7–C9": 1.45, "C2–C11": 1.46, "C9–C11": 1.43}, "bader_charge_e": -0.51, "bader_charges_e": {"Ru1": 0.08, "C2": -0.31, "C3": -0.12, "C5": -0.09, "C7": -0.11, "C9": -0.11, "C11": -0.11}, "work_function_eV": {"clean": 4.87, "with_it": 4.35}, "d_band_centre_of_the_bonded_atoms_when_clean_eV": -1.44, "largest_move_of_a_slab_atom_Å": 0.14, "wavenumbers_cm-1": "58 81 102 147 155 193 262 292 309 411 468 540 561 617 724 774 792 835 850 868 928 949 963 1100 1105 1199 1284 1322 1343 1395 1426 3020 3026 3040 3060 3066", "structure_Å": "Ru1 0.00 0.00 0.59; C2 -1.82 -1.50 1.20; C3 -1.42 -2.89 1.32; H4 -0.36 -3.16 1.32; C5 -2.35 -3.91 1.79; H6 -1.95 -4.89 2.07; C7 -3.68 -3.57 2.13; H8 -4.30 -4.28 2.69; C9 -4.06 -2.17 2.16; H10 -4.96 -1.88 2.72; C11 -3.12 -1.16 1.78; H12 -3.27 -0.14 2.15; Ru(s) 0.04 -1.35 -1.50; Ru(s) -0.27 1.45 -1.44; Ru(s) -2.29 -0.19 -0.70; Ru(s) 2.20 -1.01 -0.13; Ru(s) 1.94 1.64 -0.12; Ru(s) -2.05 -2.89 -0.76; Ru(s) -4.02 -4.45 0.07; Ru(s) -4.42 -1.68 0.02"}}, "notes": ["Another path has a saddle in rev-vdW-DF2, at +1.14 eV from this top."], "doubts": ["Some of these results are doubtful; see the notes after them."], "notes_on_the_results": {"doubts": ["Ru(cyclo[CCHCHCHCHCH])* has a ring that lies on the slab, and holds its Ru by only one carbon, so it's well on the way to splitting."]}, "run_times": ["a search for a fragment's poses with the learned potential PET-MAD (92 atoms): 2,431 s on 16 vCPUs (Intel Xeon).", "a search for a step's saddles with the learned potential PET-MAD (92 atoms): 1,979 s on 16 vCPUs (Intel Xeon).", "rev-vdW-DF2 search for a saddle and its ends in our DFT code, with the learned potential PET-MAD choosing the steps, 2 runs (92 atoms): 990 to 2,161 s each on 16 vCPUs (AMD EPYC, Intel Xeon).", "rev-vdW-DF2 relaxation of a slab in our DFT code (80 atoms): 45 s on 16 vCPUs (AMD EPYC).", "rev-vdW-DF2 single point on a slab in our DFT code, with a search for lower electronic states, 3 runs (80 to 92 atoms): 31 to 1,486 s each on 16 vCPUs (AMD EPYC, Intel Xeon).", "r²SCAN+rVV10 single point on a slab in our DFT code, with a search for lower electronic states, 2 runs (80 to 92 atoms): 170 to 690 s each on 16 vCPUs (AMD EPYC, Intel Xeon).", "optB88-vdW single point on a slab in our DFT code, with a search for lower electronic states, 2 runs (80 to 92 atoms): 45 to 83 s each on 16 vCPUs (AMD EPYC).", "RPBE single point on a slab in our DFT code, with a search for lower electronic states, 2 runs (80 to 92 atoms): 39 to 82 s each on 16 vCPUs (AMD EPYC).", "searches for saddles and their ends with a learned potential, and not DFT (92 atoms): 34 s on one shared H100.", "rev-vdW-DF2 force constants of an adsorbate by finite differences in our DFT code, 2 runs (92 atoms): 828 to 1,539 s each on 16 vCPUs (AMD EPYC, Intel Xeon)."]}